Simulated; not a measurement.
{"formula": "Nd2Co15Ga2", "space_group": "R-3m", "property": "relaxed structure and formation energy", "method": {"name": "r²SCAN", "program": "our DFT code", "known_error": "On magnetic metals in our tests, it missed measured formation enthalpies by 0.08 eV per atom and volumes by 2% on average. Its competing phases and elements may have used any of our builds. Put on one zero, their energies agreed within 0.13 meV per atom in nine of ten, but about one magnetic run in fifty ended in another state."}, "notes": ["A learned potential took the relaxation's first steps, and DFT finished it. No distortion of lower symmetry was looked for, except any that an order of spins or orbitals brings, so the crystal may be unstable against one.", "The hull is built from a list of measured and predicted phases of these elements, in the same method. Most of those were relaxed by a learned potential and then loosely by DFT, which in a few left the potential's cell as it was.", "The states at the Fermi level are averaged over about 0.1 eV.", "A label such as Co1 counts that element's sites, in the structure's order.", "The formation energy is relative to double hcp Nd, ferromagnetic fcc Co (lower in r²SCAN than its usual form) and α-Ga.", "Our list of phases has no other structure of this formula, so none was compared.", "Nd is calculated as trivalent, with its 4f electrons held in the core, so their moment and levels are left out. Its PAW file is pslibrary's, regenerated with an added f projector that was set by agreement with VASP.", "Holding 4f in the core leaves false steps in formation energy from one lanthanide to the next. The energy above the hull mostly cancels these steps. r²SCAN puts the magnetic metals Cr, Fe and Co too low in energy beside many of their compounds, so one that has been made can seem unstable, most of all where that element is among its competing phases. In our tests, the formation energies of CoSb, Co₂P, Zr₂Co, HfCo₂, FeGe, FeSi and Cr₃Si lay about 0.1 to 0.2 eV per atom above measured ones, but those of Pt's alloys with Cr or Fe (CrPt₃, FePt, FePt₃ and Fe₃Pt) lay about as far below. A frozen 4f shell overstates the lanthanides' contraction.", "r²SCAN can give a metal moments that are too large, or that the real one lacks, and can choose the wrong order."], "structure": {"cell": {"a": 8.408, "c": 12.302}, "sites": [["Nd", "6c", 0, 0, 0.3516], ["Co", "9d", 0.5, 0, 0.5], ["Co", "18f", 0.2833, 0, 0], ["Co", "18h", 0.1671, 0.8329, 0.1825], ["Ga", "6c", 0, 0, 0.1045]], "relaxed_in": "r²SCAN", "before_relaxation": {"source": "a calculated one from the Materials Project", "space_group": "R-3m", "cell": {"a": 8.454, "c": 12.285}, "sites": [["Nd", "6c", 0, 0, 0.3513], ["Co", "9d", 0.5, 0, 0.5], ["Co", "18f", 0.2863, 0, 0], ["Co", "18h", 0.1661, 0.8339, 0.1819], ["Ga", "6c", 0, 0, 0.1069]]}}, "values": {"formation_energy_eV_per_atom": -0.043, "energy_above_hull_meV_per_atom": 105, "band_gap_eV": 0.0, "states_at_fermi_level_per_eV_per_atom": 0.65, "unenhanced_sommerfeld_coefficient_mJ_per_K2_per_mol_of_atoms": 1.54, "density_g_per_cm3": 8.68, "volume_Å3_per_atom": 13.21, "magnetic_order_without_4f_moments": "ferromagnetic", "kind_of_order_is_decided_in_this_method": true, "net_moment_without_4f_moments_μB_per_formula_unit": 23.85, "dimensions_of_bonding": 3, "is_polar": false, "nearest_neighbours_Å": {"Co–Co": 2.38, "Co–Ga": 2.54, "Nd–Co": 2.92}, "neighbours": {"Nd": "18 Co at 2.92 to 3.33 Å, 1 Ga at 3.04 Å and 1 Nd at 3.65 Å", "Co1": "8 Co (4 at 2.40 and 4 at 2.44 Å), 2 Ga at 2.54 Å and 2 Nd at 3.33 Å [icosahedron]", "Co2": "8 Co at 2.38 to 2.60 Å, 2 Ga at 2.71 Å and 2 Nd at 3.04 Å [distorted icosahedron]", "Co3": "8 Co at 2.44 to 2.60 Å, 1 Ga at 2.62 Å and 3 Nd (1 at 2.92, 1 at 3.15 and 1 at 3.20 Å) [distorted icosahedron]", "Ga": "12 Co (3 at 2.54, 3 at 2.62 and 6 at 2.71 Å), 1 Ga at 2.57 Å and 1 Nd at 3.04 Å"}, "lowest_mixture_of_other_formulas": [{"formula": "Co", "share_of_atoms": 0.789}, {"formula": "NdGa", "space_group": "Cmcm", "share_of_atoms": 0.21, "formation_energy_eV_per_atom": -0.7, "structure_is_from": "the Materials Project"}], "energy_above_that_mixture_meV_per_atom": 105}, "notes_on_the_results": {"notes": ["The relaxed crystal is itself among the listed phases, one from the Materials Project, and the Materials Project or the COD lists a sample in its space group."]}, "run_times": {"relaxation_and_ground_state": ["The learned potential PET-OMat, first guess at the structure, which DFT may not use (19 atoms): 8 s on 4 vCPUs (AMD EPYC).", "Our DFT code, r²SCAN single point, 2 runs (19 atoms): 22 s (6×6×6 k-mesh, light settings) and 30 s (50 k-points, spin-polarised) on 4 vCPUs (AMD EPYC).", "Our DFT code, r²SCAN single point, 14 runs (spin-polarised): from 13 s (19 atoms, 6×6×6 k-mesh, light settings) to 80 s (38 atoms, 108 k-points, light settings) on 16 vCPUs (AMD EPYC), summing to 8.9 min.", "Our DFT code, r²SCAN relaxation, 4 runs (spin-polarised): from 32 s (19 atoms, 175 k-points, 5 steps) to 2.5 min (38 atoms, 108 k-points, 9 steps) on 16 vCPUs (AMD EPYC), summing to 5.6 min.", "Our DFT code, r²SCAN single point with band energies (19 atoms, 400 k-points, bands at 110 k-points, spin-polarised): 48 s on 16 vCPUs (AMD EPYC).", "Together these used 4.1 vCPU-hours."]}}